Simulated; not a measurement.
{"formula": "ZnFe(PO4)2", "space_group": "P2_1/m", "property": "magnetic moments under pressure", "method": {"name": "r²SCAN+U (U = 2.5 eV on Fe), from cells of slightly less and more volume with the shape and atoms relaxed, at 0 K", "program": "dft", "known_error": "In our tests of r²SCAN on three strongly magnetic metals, the net moment's fall with pressure was within 12% of the measured one in two of them, but three times too small in YFe₂, and in 29 crystals whose d ln m/d ln V was 1 or more, another meta-GGA found no magnetic order in half, and typically differed by a factor of two in the rest."}, "notes": ["The remaining notes are on the crystal's structure and ground state.", "r²SCAN+U can choose the wrong magnetic order, or give one to a crystal that really has none."], "caution": "The crystal's structure or ground state is in some doubt; see the notes after the results.", "structure": {"cell": {"a": 4.802, "b": 5.834, "c": 9.756, "beta": 90.25}, "sites": [["Zn", "2e", 0.0822, 0.25, 0.2188], ["Fe", "2e", 0.4352, 0.25, 0.7219], ["P", "2e", 0.6031, 0.25, 0.407], ["P", "2e", 0.8819, 0.25, 0.9059], ["O", "2e", 0.1935, 0.25, 0.8772], ["O", "2e", 0.2898, 0.25, 0.3889], ["O", "2e", 0.6672, 0.25, 0.5612], ["O", "2e", 0.8397, 0.25, 0.0596], ["O", "4f", 0.2725, 0.5478, 0.166], ["O", "4f", 0.2548, 0.541, 0.6629]], "relaxed_in": "r²SCAN+U (U = 2.5 eV on Fe)", "starting_structure": "a calculated one from the Alexandria database"}, "values": {"log_moment_slope_with_log_volume": 0.2, "hydrostatic_bulk_modulus_GPa": 52.9}, "ground_state": {"method": "r²SCAN+U", "program": "dft", "energy_above_hull_meV_per_atom": 101, "magnetic_order": "ferromagnetic"}, "notes_on_the_results": {"notes": ["With 2% less and more volume (steps of 0.02 in ln V), and the shape and atoms relaxed, in the same magnetic order, the pressure changes by +1.11 and −1.01 GPa, which is a bulk modulus of 52.9 GPa. Each 1% of volume changes a by 0.37%, b by 0.31% and c by 0.32%, and the angles too.", "The integral of the spin density's size, which is 0.42 μB per atom, changes by −0.40% when squeezed and by +0.40% when stretched, so d ln m/d ln V is 0.20. The net moment doesn't change.", "The remaining notes are on the crystal's structure and ground state.", "The ground state's Fermi level lies about 0.4 eV below a gap of about 2.1 eV, with 2 holes between them for every 24 atoms.", "The crystal comes out as a metal with its U, which suits insulators: a U favours moments, and an order of charges or orbitals that would open a gap can be missed."]}, "run_times": {"this_property": ["r²SCAN+U relaxation in a fixed cell, 7 runs (24 atoms, 336 k-points, spin-polarised): from 68 s (3 steps) to 2.5 min (7 steps) on 16 vCPUs (AMD EPYC), summing to 12 min."]}}